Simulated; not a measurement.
{"formula": "GaSe", "space_group": "C2/m", "property": "Bader charges", "method": {"name": "r²SCAN+rVV10, with Bader's analysis of the density", "program": "our DFT code", "known_error": "In our tests on over 100 crystals, our DFT code's and VASP's mean charges of an element differed by 0.01 e in the median, and by about 0.3 e at most, in perchlorates, where our DFT code's match a calculation with all the electrons."}, "notes": ["A Bader charge is not an oxidation state: in a salt it's usually smaller, and in an alloy it also counts how the atoms share the space.", "Our own script averages the atoms' charges, and gives any maximum of the density on a bond between two like atoms of a non-metal or metalloid to those atoms.", "The remaining notes are on the crystal's structure and ground state.", "The gap in r²SCAN+rVV10 is typically 20 to 30% too narrow, by our tests."], "values": {"mean_charges_e": {"Ga": 0.73, "Se": -0.73}, "mean_basin_volumes_Å3": {"Ga": 16.7, "Se": 32.7}}, "structure": {"cell": {"a": 16.601, "b": 3.757, "c": 9.818, "beta": 104.74}, "sites": [["Ga", "4i", 0.0665, 0, 0.0876], ["Ga", "4i", 0.2539, 0, 0.699], ["Ga", "4i", 0.3623, 0, 0.5754], ["Se", "4i", 0.0441, 0, 0.3296], ["Se", "4i", 0.3438, 0, 0.3202], ["Se", "4i", 0.3423, 0, 0.9418]], "relaxed_in": "r²SCAN+rVV10", "starting_structure": "a calculated one from the Alexandria database"}, "ground_state": {"method": "r²SCAN+rVV10", "program": "our DFT code", "energy_above_hull_meV_per_atom": 17, "magnetic_order": "none"}, "notes_on_the_results": {"notes": ["The remaining notes are on the crystal's structure and ground state.", "The crystal lies 17 meV per atom above another structure of this formula, a measured one (COD 2105478) in space group P-6m2."]}, "run_times": {"this_property": ["Our DFT code, r²SCAN+rVV10 single point with Bader charges (12 atoms, 144 k-points): 15 s on 16 vCPUs (AMD EPYC)."]}}